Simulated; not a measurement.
{"formula": "Ba3Ir4Zn4", "space_group": "I-43m", "property": "optical response and colour of a metal", "method": {"name": "r²SCAN", "program": "dft", "known_error": "In our tests on 21 metals, its reflectance near 633 nm missed the measured one by 4 percentage points in the median, but by 19 to 28 in copper, TiN and AuAl₂, and in an earlier test by 38 in VN."}, "notes": ["The spectrum is that of independent particles, without local fields or spin–orbit coupling. The free electrons' damping isn't calculated, but taken as 0.1 eV. The transitions between bands are smeared by 0.1 eV, and their lifetimes, which would smooth peaks and dips, are left out.", "A reflectance is a flat surface's at normal incidence, and the colour is that of its mirror reflection in daylight. They and ε are means over polarisations. The film is free-standing and has that mean ε, and the sunlight is AM1.5G. The sphere is far smaller than the wavelength, and a value for a range is a mean over photon energy."], "caution": "Some of these results are doubtful; see the notes after them.", "structure": {"cell": {"a": 7.902}, "sites": [["Ba", "6b", 0, 0.5, 0.5], ["Ir", "8c", 0.1206, 0.1206, 0.1206], ["Zn", "8c", 0.3041, 0.3041, 0.3041]], "relaxed_in": "r²SCAN", "starting_structure": "a calculated one from the Alexandria database"}, "values": {"unscreened_plasma_energy_of_free_electrons_eV": null, "lowest_plasmon_eV": null, "interband_onset_eV": null, "reflectance_percent": {"450 nm": 47, "550 nm": 59, "633 nm": 62, "650 nm": 63}, "permittivity_at_633_nm": {"ε1": -7.9, "ε2": 19}, "interband_ε2": {"0.5 eV": 23, "0.75 eV": 23, "1 eV": 38, "1.25 eV": 54, "1.5 eV": 41, "2 eV": 18, "3 eV": 8.6, "5 eV": 5.6}, "plasmonic_quality_−ε1/ε2_at_633_nm": 0.42, "colour_CIELAB": {"L*": 80, "a*": 0, "b*": 11, "C*": 11}, "sunlight_absorbed_by_an_opaque_piece_percent": 42, "daylight_through_a_10_nm_film_percent": 30, "absorption_of_a_small_sphere_in_water_um2_per_um3": {"400 to 700 nm": 22, "700 to 1350 nm": 3.2}, "mean_interband_ε2_from_800_to_2500_nm": 37}, "ground_state": {"method": "r²SCAN", "program": "dft", "energy_above_hull_meV_per_atom": 36, "magnetic_order": "none"}, "notes_on_the_results": {"notes": ["In this method it is a semimetal, whose few free carriers depend on how the Fermi level is smeared. Their plasma energy comes out about 0.7 eV, which is too rough to count as a value, and the plasmon gets none either.", "Up to 8 eV, the mean ε₂ of the transitions between bands has local peaks of 54 at 1.2 eV and 7.6 at 5.9 eV. It is already over 1 at 0.3 eV, the lowest energy that is looked at, so no onset is given.", "Between 0.5 and 5 eV, a small sphere of it in water absorbs with its most prominent peak at 4.72 eV, where its cross-section for each volume is 73 μm² per μm³ and ε is −0.79 + 5.6i. The sphere's plasmon needs ε₁ near −3.5 and a small ε₂.", "The remaining notes are on the crystal's structure and ground state.", "The ground state's bands, in r²SCAN, touch or overlap only slightly, and that functional can close a real gap.", "Spin–orbit coupling takes the ground state's density of states at the Fermi level from 0.05 to 0.07 per eV per atom."]}, "run_times": {"this_property": ["r²SCAN single point with independent-particle optics (11 atoms, 7×7×7 k-mesh, 179 bands, k·p interpolation between the k-points): 90 s on 4 vCPUs (AMD EPYC)."]}}